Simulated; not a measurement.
{"formula": "SrZr4(PO4)6", "space_group": "R-3", "property": "core-level shift in X-ray photoemission", "of": {"line": "O 1s", "reference": "IrO₂, in space group 136"}, "method": {"name": "r²SCAN without spin–orbit coupling, with a core electron taken out of one atom in a supercell of 35 atoms, and the valence electrons relaxed (ΔSCF). Our own script subtracts the reference crystal's result", "program": "VASP 6.6.1, with our DFT code and pydefect 0.10.1 for a charged supercell's images", "known_error": "In our tests on 16 lines of oxides with a gap, 11 shifts were 0.4 to 1.5 eV above the measured ones, by 1.1 on average, and the others, which were Ti's and those of the narrow-gap Bi₂O₂Se, were up to 0.8 below them."}, "notes": ["The hole leaves the supercell charged. The screening part includes a correction of +0.90 eV for its periodic images, with the electrons' permittivity of 2.9 that our DFT code gives in r²SCAN.", "Counted from the valence band's top, as the known error's measurements of such crystals are too, a shift tells as much of that top as of the atom's charge. Counted from the Fermi level, as most spectra are, the line would lie higher by up to that top's real distance from the conduction band. The top is r²SCAN's, whose error differs between kinds of state, so a small shift between two crystals with unlike tops may be the functional's.", "The sites of O are numbered as the structure lists them, and a value without a site is the mean over its atoms.", "A positive shift is a higher binding energy than the reference's. The initial-state part is from the level's depth in the ground state, and the screening part is positive where the hole is screened less well than in the reference. Satellites, vibrations and surfaces are left out.", "The level's depth is from the crystal's own cell, and the screening part from two runs of the supercell with the same settings, with the hole and without. There the hole's atom is a species of its own, and the others may have softer PAW files.", "The reference was calculated at its measured structure.", "The remaining notes are on the crystal's structure and ground state.", "The gap in r²SCAN is typically 20 to 30% too narrow, by our tests."], "values": {"binding_energy_from_the_valence_band_top_eV": 529.08, "binding_energy_shift_eV": -0.92, "initial_state_part_eV": -3.63, "screening_part_eV": 2.71, "binding_energy_from_the_valence_band_top_by_site_eV": {"O1": 529.24, "O2": 529.15, "O3": 528.98, "O4": 528.96}, "binding_energy_shift_by_site_eV": {"O1": -0.76, "O2": -0.85, "O3": -1.02, "O4": -1.04}, "initial_state_part_by_site_eV": {"O1": -3.5, "O2": -3.54, "O3": -3.75, "O4": -3.73}, "screening_part_by_site_eV": {"O1": 2.74, "O2": 2.69, "O3": 2.72, "O4": 2.7}, "counted_from": "the valence band's top", "reference_counted_from": "the Fermi level"}, "structure": {"cell": {"a": 8.738, "c": 23.458}, "sites": [["Sr", "3a", 0, 0, 0], ["Zr", "6c", 0, 0, 0.1496], ["Zr", "6c", 0, 0, 0.3559], ["P", "18f", 0.0083, 0.2907, 0.7476], ["O", "18f", 0.0025, 0.1822, 0.0881], ["O", "18f", 0.0035, 0.8086, 0.1972], ["O", "18f", 0.0568, 0.2201, 0.4029], ["O", "18f", 0.0652, 0.2187, 0.6975]], "relaxed_in": "r²SCAN", "starting_structure": "a calculated one from the Materials Project"}, "ground_state": {"method": "r²SCAN", "program": "our DFT code", "energy_above_hull_meV_per_atom": 0, "magnetic_order": "none"}, "run_times": {"this_property": ["Our DFT code, r²SCAN DFPT permittivity and Born charges with their ground state (35 atoms, 25 k-points, further k-points of its own for the field's response): 26 s on 16 vCPUs (AMD EPYC).", "pydefect, image-charge correction: 3 s on 4 vCPUs (AMD EPYC).", "Its runs, timed or not, include those on its reference."]}}